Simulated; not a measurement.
{"formula": "Cs2Cu3ZnF12", "space_group": "R-3m", "property": "magnetic ordering temperature, exchange couplings and magnons", "method": {"name": "r²SCAN linear response, with a classical Monte Carlo", "program": "The DFT code and UppASD 6.0.2", "known_error": "Our tests had too few crystals with such spins to give its error, but a weak ferromagnet's temperature can be over ten times too high."}, "notes": ["These values belong to the calculated collinear order, which may well not be the real one, and another order would have others.", "The spins are turned slightly, with all the electrons free to relax, and the energy is mapped on E = −Σ J e·e over pairs of unit vectors, so a positive J favours parallel spins.", "The response is on a k-mesh of 343 points, with 192 empty bands and a smearing of 0.1 eV.", "The Curie–Weiss temperature is much rougher than an ordering temperature, and can have the wrong sign where couplings compete.", "An element's sites are numbered as they come in the structure.", "The remaining notes are on the crystal's structure and ground state.", "Without a U, r²SCAN can turn an insulating oxide or halide with moments into a metal.", "r²SCAN can give a metal moments that are too large, or that the real one lacks, and can choose the wrong order."], "caution": "Some of these results are doubtful; see the notes after them.", "values": {"curie_temperature_K": null}, "structure": {"cell": {"a": 7.265, "c": 17.558}, "sites": [["Cs", "6c", 0, 0, 0.3762], ["Cu", "9d", 0.5, 0, 0.5], ["Zn", "3a", 0, 0, 0], ["F", "18h", 0.1279, 0.8721, 0.1861], ["F", "18h", 0.1343, 0.8657, 0.938]], "relaxed_in": "r²SCAN", "starting_structure": "a guess, made by putting other elements into another crystal's structure, and relaxing or resizing it with learned potentials"}, "ground_state": {"method": "r²SCAN", "program": "dft", "energy_above_hull_meV_per_atom": 0, "magnetic_order": "ferrimagnetic", "kind_of_order_is_decided_in_this_method": false}, "notes_on_the_results": {"notes": ["This response gave KCuF₃ over four times its measured temperature, so for a fluoride with spins on Cu none of the figures below is given as a value.", "An oxide or a halide without a gap is often a false metal, whose couplings can be far from the real crystal's.", "In this calculation it is a metal. Its spins are Cu 1.53 μB, with what they induce around them. The moment on F1 (0.14 μB) counts as induced, and not as a spin.", "The chief couplings in meV, each with the first atom's number of such neighbours and how their spins lie: Cu–Cu −16.9 (2.67 at 3.63 Å, opposed), +6.4 (1.33 at 3.63 Å, parallel), −0.7 (4 at 6.22 Å, 67% opposed), −1.4 (4 at 6.29 Å, 67% opposed), −4.5 (1.33 at 7.27 Å, parallel), −1.4 (1.33 at 7.27 Å, parallel), +0.7 (3.33 at 7.27 Å, parallel).", "All of one atom's couplings add up to: Cu +48.8 meV. In such a sum each counts as positive where it favours this order. The model fades them out between 7 and 14 Å, and each sum is of the faded ones, though the chief couplings are given whole. Pairs that the crystal's symmetry relates have different couplings in this order, which no Heisenberg model on a rigid lattice would give. One cause may be that the order strains the cell, so that the pairs' lengths differ from those listed by up to 0.07 Å. The couplings are therefore averaged for all but the magnons, and then add up to: Cu +8.74 meV. In the model, parallel spins lie 29 meV per spin above this order, with the structure held.", "Cooled in UppASD, the model ends in a spiral or canted state, 3.7 meV per spin below this order. That gain is 46.0% of the cooled state's energy. In that state the Cu–Cu pairs at 3.63 Å that are parallel in this order have a mean cosine of −0.51, and the Cu–Cu pairs at 3.63 Å that are opposed in this order have a mean cosine of −0.50.", "In a classical Monte Carlo (UppASD) the cooled state orders at 6.5 K, against 63 K in mean field. That state isn't the collinear order that was calculated. Couplings from small turns may not hold so far from the calculated order, so they suggest only that turning some spins would lower it. The Curie–Weiss temperature is −191 K. In a ferrimagnet the Curie–Weiss temperature describes only the susceptibility far above the transition, and says little about the transition itself.", "The remaining notes are on the crystal's structure and ground state.", "The crystal's relaxation began in space group R-3 with 18 atoms in the primitive cell, and ended within 0.03 Å of the higher symmetry of space group R-3m.", "The magnetic order is undecided, since the lowest states are too close to rank with confidence.", "In its magnetic order, a distortion strains the crystal by up to 1.0% and shifts atoms by up to 0.02 Å, which is averaged out in the structure that is given.", "The ground state's Fermi level lies about 0.4 eV above a gap of about 0.4 eV, with 1 electron between them for every 18 atoms."]}, "run_times": {"this_property": ["r²SCAN single point (18 atoms, 4×4×4 k-mesh, spin-polarised, light settings): 12 s on 16 vCPUs (Intel Xeon).", "r²SCAN single point with exchange couplings (18 atoms, 7×7×7 k-mesh, spin-polarised): 57 min on 32 vCPUs (Intel Xeon).", "UppASD, classical Heisenberg Monte Carlo temperature scan with the model's ground state and spin waves (3 spins and 203 couplings per cell, supercells of some thousands of spins): 28 s on 16 vCPUs (AMD EPYC).", "Together these used 31 vCPU-hours."]}}